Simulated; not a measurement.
{"material": "phosphorene on WS₂", "family": "stacked monolayers of unlike semiconductors", "design": {"first": "WS2", "second": "phosphorene"}, "what": "The band offsets of one monolayer on another. The barrier for an electron is the second sheet's conduction edge less the first's, and for a hole the first's valence edge less the second's. Where a sheet's two faces are of different elements, the one named last faces the other sheet. A polar sheet's free structure may be given either way up. No sheet's stability was tested. Structures are Cartesian, in Å.", "method": "Each free sheet is relaxed in r²SCAN+rVV10 within its structure type, after a rough relaxation in PBEsol. Its band edges against the vacuum are HSE06's, with r²SCAN's shift by spin–orbit coupling. A slightly strained common cell, relaxed in r²SCAN+rVV10, adds the dipole that joining makes. It stands for a twisted or incommensurate stack, on which the spacing and binding depend. The sheets' mixing of states and screening of each other are left out, as are excitons, and an alloy is one ordered cell. All is in VASP, without spin polarisation.", "check_against_measurements": {"summary": "No barrier for electrons was scored against a measurement in this family. Five between dichalcogenides of Mo, W or Pt were missed by 0.07 eV on average (Baranowski 2017, Li 2021, Catanzaro 2023, Zhao 2024, Zhang 2025). The one that was found for another sheet, from MoS₂ into BN, is converted from two measurements for holes that disagree (Xing 2020, Huberich 2026), and the calculation is 1.3 eV under their mean. The barrier for holes failed its check, mostly through doubtful measurements that it missed by up to 2.8 eV, as from WSe₂ into SnS₂ (Zribi 2019). It was 0.4 to 0.5 eV too small into BN from three dichalcogenides (Ulstrup 2019, Sushko 2020, Magorrian 2022), and 0.4 too large from MoSe₂ into PbI₂ (Xiao 2020). From WS₂ into GaS it is 0.97 eV, against 0.58 for stoichiometric GaS and 0.92 for a sulphur-poor film (Lu 2021). The least change below is a guess from those misses. No binding energy was checked.", "properties": {"barrier for electrons": {"bar": "unchecked", "least_change_taken_as_resolved": "0.6 eV"}}, "failed": {"barrier for holes": "an error in a change of 1.12 eV, against a bar of 0.35 and 1.07 for predicting no change, mostly through three doubtful measurements among nine"}}, "caution": "Some of these results are doubtful; see the notes after them.", "first": {"name": "WS2", "formula": "WS2", "structure_type": "trigonal prisms, like MoS₂", "edges_against_the_facing_vacuum_eV": {"r2SCAN": {"valence": -5.894, "conduction": -3.929}, "HSE06": {"valence": -6.093, "conduction": -3.777}, "HSE06_with_spin_orbit_shift": {"valence": -5.878, "conduction": -3.834}}, "edges_in_this_cell's_zone": ["K", "K"], "gap_eV": 2.044, "least_direct_gap_eV": 2.044, "vacuum_rise_from_far_to_facing_side_eV": -0.0, "before_relaxing": {"symbols": ["S", "W", "S"], "cell": [[3.1702, 0.0, 0.0], [-1.5851, 2.745474, 0.0], [0.0, 0.0, 17.166287]], "positions": [[0.0, 1.830316, 7.0], [0.0, 0.0, 8.583144], [0.0, 1.830316, 10.166287]]}, "relaxed": {"symbols": ["S", "W", "S"], "cell": [[3.173337, 0.0, 0.0], [-1.586668, 2.74819, 0.0], [0.0, 0.0, 17.126216]], "positions": [[-0.0, 1.832127, 7.0], [-0.0, 0.0, 8.563108], [-0.0, 1.832127, 10.126216]]}}, "second": {"name": "phosphorene", "formula": "P", "structure_type": "puckered, like black phosphorus", "edges_against_the_facing_vacuum_eV": {"r2SCAN": {"valence": -5.189, "conduction": -4.121}, "HSE06": {"valence": -5.442, "conduction": -3.887}, "HSE06_with_spin_orbit_shift": {"valence": -5.441, "conduction": -3.887}}, "edges_in_this_cell's_zone": ["0.09 Å⁻¹ from Γ", "Γ"], "gap_eV": 1.554, "least_direct_gap_eV": 1.555, "vacuum_rise_from_far_to_facing_side_eV": 0.0, "before_relaxing": {"symbols": ["P", "P", "P", "P"], "cell": [[3.2956, 0.0, 0.0], [0.0, 4.5368, 0.0], [0.0, 0.0, 16.0972]], "positions": [[0.0, 0.362944, 9.0972], [1.6478, 1.905456, 9.0972], [1.6478, 2.631344, 7.0], [0.0, -0.362944, 7.0]]}, "relaxed": {"symbols": ["P", "P", "P", "P"], "cell": [[3.280529, 0.0, 0.0], [0.0, 4.582374, 0.0], [0.0, 0.0, 16.082284]], "positions": [[0.0, 0.414175, 9.082284], [1.640265, 1.877012, 9.082284], [1.640265, 2.705361, 7.0], [0.0, 4.168199, 7.0]]}}, "alignment": "type I, with both carriers lowest in phosphorene", "barriers_from_first_into_second_eV": {"electron": -0.017, "hole": -0.473}, "stack": {"principal_strains": [[0.0137, 0.0034], [-0.0034, -0.0132]], "spacing_A": 3.449, "rigid_binding_meV_per_A2": 18.81, "rise_of_second_sheet_by_the_dipole_eV": 0.036, "before_relaxing": {"symbols": ["S", "W", "S", "S", "W", "S", "S", "W", "S", "S", "W", "S", "S", "W", "S", "S", "W", "S", "S", "W", "S", "S", "W", "S", "S", "W", "S", "S", "W", "S", "P", "P", "P", "P", "P", "P", "P", "P", "P", "P", "P", "P", "P", "P", "P", "P", "P", "P", "P", "P", "P", "P", "P", "P"], "cell": [[5.566427, 0.0, 0.0], [0.094423, 15.936066, 0.0], [0.0, 0.0, 22.6195]], "positions": [[3.78649, 12.748852, 7.0], [2.868194, 14.342459, 8.563108], [3.78649, 12.748852, 10.126216], [0.993835, 11.155246, 7.0], [0.075539, 12.748852, 8.563108], [0.993835, 11.155246, 10.126216], [3.767606, 9.561639, 7.0], [2.84931, 11.155246, 8.563108], [3.767606, 9.561639, 10.126216], [0.97495, 7.968033, 7.0], [0.056654, 9.561639, 8.563108], [0.97495, 7.968033, 10.126216], [3.748721, 6.374426, 7.0], [2.830425, 7.968033, 8.563108], [3.748721, 6.374426, 10.126216], [0.956065, 4.78082, 7.0], [0.037769, 6.374426, 8.563108], [0.956065, 4.78082, 10.126216], [3.729836, 3.187213, 7.0], [2.81154, 4.78082, 8.563108], [3.729836, 3.187213, 10.126216], [0.937181, 1.593606, 7.0], [0.018885, 3.187213, 8.563108], [0.937181, 1.593606, 10.126216], [3.710952, -0.0, 7.0], [2.792656, 1.593607, 8.563108], [3.710952, -0.0, 10.126216], [1.012719, 14.342459, 7.0], [0.0, 0.0, 8.563108], [1.012719, 14.342459, 10.126216], [4.433627, 13.209993, 13.537216], [4.677648, 11.034105, 13.537216], [5.345626, 10.553982, 15.6195], [1.894435, 11.034106, 15.6195], [2.562414, 10.553982, 13.537216], [2.806435, 8.378094, 13.537216], [3.474414, 7.897971, 15.6195], [5.589649, 8.378095, 15.6195], [0.691201, 7.897971, 13.537216], [0.935222, 5.722083, 13.537216], [1.603201, 5.24196, 15.6195], [3.718436, 5.722084, 15.6195], [4.386415, 5.24196, 13.537216], [4.630436, 3.066072, 13.537216], [5.298415, 2.585949, 15.6195], [1.847223, 3.066073, 15.6195], [2.515202, 2.585949, 13.537216], [2.759224, 0.410061, 13.537216], [3.521625, 15.866004, 15.6195], [5.542437, 0.410062, 15.6195], [0.738413, 15.866004, 13.537216], [0.982434, 13.690116, 13.537216], [1.650412, 13.209993, 15.6195], [3.765648, 13.690117, 15.6195]]}, "relaxed": {"symbols": ["S", "W", "S", "S", "W", "S", "S", "W", "S", "S", "W", "S", "S", "W", "S", "S", "W", "S", "S", "W", "S", "S", "W", "S", "S", "W", "S", "S", "W", "S", "P", "P", "P", "P", "P", "P", "P", "P", "P", "P", "P", "P", "P", "P", "P", "P", "P", "P", "P", "P", "P", "P", "P", "P"], "cell": [[5.566427, 0.0, 0.0], [0.094423, 15.936066, 0.0], [0.0, 0.0, 22.657615]], "positions": [[3.787401, 12.748728, 7.001423], [2.867355, 14.344111, 8.556581], [3.784807, 12.746669, 10.109942], [0.994454, 11.154969, 7.001702], [0.073375, 12.748925, 8.557298], [0.995525, 11.154868, 10.11478], [3.769017, 9.561379, 7.002161], [2.847239, 11.156506, 8.556152], [3.768551, 9.56145, 10.111798], [0.975328, 7.967694, 7.000111], [0.055835, 9.564315, 8.557206], [0.980109, 7.967456, 10.105739], [3.749694, 6.374022, 7.002183], [2.829844, 7.969566, 8.554616], [3.748236, 6.37675, 10.112484], [0.956865, 4.780818, 7.001372], [5.60244, 6.37483, 8.557017], [0.955034, 4.777966, 10.111174], [3.730371, 3.186923, 7.001769], [2.80939, 4.782366, 8.557216], [3.731445, 3.18752, 10.10942], [0.938588, 1.593257, 7.002239], [0.017633, 3.188692, 8.555847], [0.937518, 1.593502, 10.114021], [3.711318, -0.000244, 7.0], [2.791268, 1.59457, 8.557851], [3.715998, -0.001167, 10.11065], [1.013669, 14.342108, 7.002046], [-0.001231, 0.002368, 8.554821], [1.01249, 14.345093, 10.10695], [4.423881, 13.213417, 13.563046], [4.688677, 11.034249, 13.556629], [5.336048, 10.553813, 15.652458], [1.903147, 11.034684, 15.652222], [2.551749, 10.554044, 13.55548], [2.816054, 8.375249, 13.55584], [3.464738, 7.896915, 15.651618], [5.599018, 8.378646, 15.657615], [0.675073, 7.900392, 13.566677], [0.946884, 5.724433, 13.563274], [1.593655, 5.241481, 15.65509], [3.727218, 5.722677, 15.653262], [4.376962, 5.239324, 13.558581], [4.644866, 3.062608, 13.559898], [5.288644, 2.584757, 15.652829], [1.856844, 3.067173, 15.652773], [2.503464, 2.586746, 13.556694], [2.76736, 0.410022, 13.562223], [3.511533, 15.86448, 15.655063], [5.550819, 0.409372, 15.652072], [0.725554, 15.864563, 13.556005], [0.996064, 13.684732, 13.563795], [1.641119, 13.209275, 15.65599], [3.775363, 13.690606, 15.656326]]}}, "notes_on_the_results": {"warnings": ["One barrier is too near zero for this method to settle the type of alignment."]}, "run_times": ["r²SCAN+rVV10 relaxation of a free sheet in VASP, on 10×10 k-points (3 atoms): 177 s on 16 vCPUs (AMD EPYC).", "r²SCAN and HSE06 bands of a free sheet in VASP, on 18×18 k-points (3 atoms): 328 s on 16 vCPUs (AMD EPYC).", "r²SCAN bands of a free sheet with spin–orbit coupling in VASP, on 36×36 k-points (3 atoms): 400 s on 16 vCPUs (AMD EPYC).", "r²SCAN+rVV10 relaxation of a free sheet in VASP, on 10×7 k-points (4 atoms): 327 s on 16 vCPUs (Intel Xeon).", "r²SCAN and HSE06 bands of a free sheet in VASP, on 14×10 k-points (4 atoms): 232 s on 16 vCPUs (AMD EPYC).", "r²SCAN bands of a free sheet with spin–orbit coupling in VASP, on 42×30 k-points (4 atoms): 852 s on 16 vCPUs (AMD EPYC).", "r²SCAN+rVV10 search for the stack's spacing in VASP, on 4×2 k-points (54 atoms): 1,307 s on 16 vCPUs (AMD EPYC).", "r²SCAN+rVV10 relaxation of the stack in VASP, on 4×2 k-points (54 atoms): 1,641 s on 16 vCPUs (AMD EPYC).", "r²SCAN+rVV10 energy and dipole of the stack in VASP, on 4×2 k-points (54 atoms): 651 s on 16 vCPUs (AMD EPYC).", "r²SCAN+rVV10 energy and dipole of the stack's lower sheet in VASP, on 4×2 k-points (30 atoms): 411 s on 16 vCPUs (AMD EPYC).", "r²SCAN+rVV10 energy and dipole of the stack's upper sheet in VASP, on 4×2 k-points (24 atoms): 352 s on 16 vCPUs (AMD EPYC)."]}